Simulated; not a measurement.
{"formula": "V5P3", "space_group": "P6_3/mcm", "property": "phonon-limited electrical resistivity", "method": {"name": "An attempt at harmonic phonons and their coupling to the electrons by linear response in r²SCAN, without spin–orbit coupling, and then at the Boltzmann equation, whose result our own script scales to the converged plasma energy", "program": "dft", "known_error": "In our tests it gave 0.35 to 1.6 times the measured resistivities of 37 compounds, and typically 0.85 times."}, "notes": ["Spin fluctuations are left out, and if they are strong here they would add to the resistivity."], "caution": "Some of these results are doubtful; see the notes after them.", "values": {"resistivity_300K_microohm_cm": null}, "structure": {"cell": {"a": 6.923, "c": 4.787}, "sites": [["V", "4d", "1/3", "2/3", 0], ["V", "6g", 0.2552, 0, 0.25], ["P", "6g", 0.6139, 0, 0.25]], "relaxed_in": "r²SCAN", "starting_structure": "a calculated one from the Materials Project"}, "ground_state": {"method": "r²SCAN", "program": "dft", "energy_above_hull_meV_per_atom": 63, "magnetic_order": "ferrimagnetic", "kind_of_order_is_decided_in_this_method": false}, "notes_on_the_results": {"notes": ["No value is given. The ground state has moments, which a run in PBEsol didn't keep, and this calculation is of the crystal without them.", "The run's numbers follow all the same. They may be far off.", "The DFT code relaxed the crystal again in r²SCAN, where its volume is 0.5% smaller. Linear response gave its harmonic phonons and their coupling to the electrons, on a mesh that stands for a supercell 14 Å wide. The electrons' smearing of 0.4 eV, with which the phonons were calculated, can hide a weak charge-density wave. For the sums over the Fermi surface, the phonons and their coupling were interpolated onto a much denser mesh.", "By the Boltzmann equation, phonons give a perfect crystal 90.0 μΩ cm at 300 K, as the inverse of its mean conductivity. It is 99.7 in the plane of a and b, and 75.4 along c.", "Carriers, in r²SCAN: a plasma energy of 2.74 eV, 0.87 states per eV per atom at the Fermi level, and a root mean square speed of 0.20 × 10⁶ m/s. The plasma energy is a root mean square over directions. It is 2.64 in the plane of a and b, and 2.94 along c. The density of states is averaged over much less than 0.1 eV, and a mean over that range differs from it.", "Scattering: λ = 0.75, and λ_tr = 0.72 with each collision counted by how much it turns the current. Half of λ_tr comes from phonons under 24.2 meV. The lifetime, by Drude's formula, is 7.23 fs.", "In μΩ cm, the resistivity is 1207 λ_tr over the square of the plasma energy in eV, times 0.91 for how fully 300 K excites the phonons, and times 0.85 for the rest: the current favours the states that scatter least, and the bands change within kT of the Fermi level. With only the temperature and the phonons' excitation changed, as in Ziman's formula, it rises by 0.395% per K at 300 K, and falls to 9.12 μΩ cm at 77 K, where that formula errs high. Half of the resistivity at 77 K comes from phonons under 20.9 meV.", "The mean free path, weighted by the current, is 2.22 nm. That is so short that a real crystal's resistivity would begin to saturate, below this value. A square wire 8 nm wide along c, the best of three directions at right angles, would have 92.9 μΩ cm, if its walls scatter every electron diffusely. Wires in other directions may differ: in our two tests on cubic metals, they gave up to 7% more in NiAl, and about twice as much in ReO₃.", "By Drude's formula, the resistivity is scaled from the plasma energy on the Fermi surface's mesh to the converged one. The mean free path isn't scaled, and its change with the mesh isn't given. With an eighth of the points on the mesh for the Fermi surface, the resistivity comes out 2% higher, and changes by up to 5% along single directions, and the wire's differs by 5%. The density of states on the mesh for the Fermi surface is 5% above the converged one, so λ is probably about as much too high. The figure that is given for the states at the Fermi level is the converged one, and not the mesh's. The phonons' own mesh wasn't refined. At q = (0, 0, 0.5) and q = (0.5, 0, 0.5) in the reciprocal axes of the cell that is given, where a distortion would double the primitive cell, the phonons are merely interpolated, so an instability there could be missed.", "The remaining notes are on the crystal's structure and ground state.", "The magnetic order is undecided, since the lowest states are too close to rank with confidence. DFT often gives a metal weak moments that the real one lacks, so this one's may not be real."]}, "run_times": {"this_property": ["r²SCAN single point, 2 runs (16 atoms): 5 s (80 k-points) and 14 s (539 k-points) on 4 vCPUs (Intel Xeon 6975P-C).", "r²SCAN relaxation (16 atoms, 288 k-points, 7 steps): 49 s on 4 vCPUs (AMD EPYC 7R43).", "r²SCAN DFPT electron–phonon coupling with its ground state, Boltzmann resistivity and Eliashberg equations (16 atoms, 96 k-points, 12-point q-mesh, 2,592-point fine k- and q-mesh): 2.3 h on 60 vCPUs (AMD EPYC).", "Together these used 135 vCPU-hours."]}}